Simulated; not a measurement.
{"subject": "a clean grain boundary", "material": "W (bcc)", "boundary": "Σ19 (331)[1-10] symmetric tilt boundary", "method": "Plane-wave PAW DFT in our DFT code, at 0 K, without vibrations or spin–orbit coupling. The cell is a periodic bicrystal of 142 atoms, with two equivalent boundaries about 13 Å apart. r²SCAN relaxed its atoms (to 0.01 eV/Å, from a shaken start in place of the program's test for saddles) and its third vector, with the other two held at r²SCAN's bulk lattice. The boundary's energy is the bicrystal's excess over the perfect crystal, on the same k-points in the plane. The work of separation is the energy to part one boundary into two faces in the same repeat, so it has no plastic work and no larger reconstruction. The faces are as the cut leaves them, and may keep part of the boundary. r²SCAN relaxed the faces on a coarser mesh, and their energy is on the bicrystal's. The values in PBEsol and RPBE are single points on r²SCAN's structures, scaled evenly to each method's own bulk volume. The bicrystal's mesh has 40 k-points, a Gaussian smearing of 0.15 eV is extrapolated to none, and the smooth cutoff's middle is 450 eV in r²SCAN, 450 eV in PBEsol and 450 eV in RPBE. The search for lower electronic states was on for these energies.", "search": "Potentials only proposed the structures. 1,484 trials, many with annealing, varied the grains' slide and the boundary's number of atoms, in repeats of up to 2 coincidence cells. Most ran on the learned potential NEP89, and the learned potential PET-MAD ranked the best. The first two searches, which were independent, ended on the same energy. r²SCAN relaxed 5 candidates, and this is the lowest that ended soundly, or the simplest within 0.003 J/m² plus 0.7% of it. The cut is the weakest that the potential found among 112 flat and wavy ones, with the two weakest compared in r²SCAN.", "lab_check": "This sort missed its lab check, of clean boundaries in metals. The median of three of our higher-energy boundaries stood for a polycrystal. The energies were measured hot, and ours are at 0 K. Works of separation are unchecked.", "our_tests": "These are of samples from all our crystals. Of 62 boundaries searched again, about three times as long and from other seeds, 4 fell by 3 to 5% in energy and no other by over 1%. In 30, grains 1.7 times as thick changed the energy by 1.3% on average (at most 6.5%), and the excess volume by 0.03 Å (10% of its mean). Relaxing 13 again, with no symmetry and the program's own tolerances and test for saddles, left 12 within 0.5%, while one grain of the other transformed. On six, VASP's r²SCAN was within 3% of our DFT code's in the work of separation, and in the energy within 4%, or 0.003 J/m² for a twin of 0.02.", "geometry": {"relation": "The upper grain is the lower one turned by 180° about the boundary's normal.", "disorientation_deg": 26.5, "lower_grain's_directions": {"x": "[1-10]", "y": "[11-6]"}, "r²SCAN_lattice_constants_A": [3.169, 3.169, 3.169], "in_series": ["symmetric tilt about [1-10], at 153.5° (the tilt angle, which is 0° on (001))"]}, "boundary_energy_J_m2": {"r²SCAN": 2.812, "PBEsol": 2.68, "RPBE": 2.492}, "work_of_separation_J_m2": {"r²SCAN": 4.85, "PBEsol": 5.08, "RPBE": 4.22}, "agreement": "The methods agree on the sign of the boundary's energy, and span 11% of r²SCAN's value. The methods agree on the sign of the work of separation, and span 18% of r²SCAN's value.", "r²SCAN_plain_faces": {"about": "r²SCAN relaxed the perfect crystal's slab, 14 Å thick or more and in its smallest repeat, at the flat cut on this plane that the potential found weakest. Where the grains' planes differ, it's the mean of their two slabs. The work to those faces is the work of that cleaving less the boundary's energy.", "work_of_cleaving_the_perfect_crystal_J_m2": 7.63, "work_of_separation_to_those_faces_J_m2": 4.81}, "r²SCAN_form": {"about": "A bond joins atoms within 3.83 Å. An atom is disturbed if its nearest shells, of twelve or more atoms, lie, as a root mean square, over a tenth of the shortest bond from their places in either grain. A hole's radius is the distance from its middle to the nearest nucleus. Counts are for one boundary.", "excess_volume_A3_per_A2": 0.24, "repeat_in_coincidence_cells": 2, "repeat's_area_A2": 87.5, "the_boundary's_plane_is": "no mirror or glide plane", "disturbed_atoms_per_nm2": 35.4, "net_bonds_missing_per_nm2": 6.9, "bonds_cut_in_separation_per_nm2": 60.5, "shortest_distances_A": {"bicrystal": {"W–W": 2.44}, "bulk": {"W–W": 2.74}}, "roomiest_hole's_radius_A": {"bicrystal": 2.12, "bulk": 1.77}}, "r²SCAN_sites": {"about": "The 12 most disturbed of the boundary's unlike sites, and then the bulk's.", "columns": ["element", "height_over_the_boundary_A", "in_each_repeat", "bonds", "shortest_bond_A", "mean_bond_A", "voronoi_volume_A3", "bader_charge_e"], "rows": [["W", 0.06, 1, 12, 2.56, 2.93, 16.8, 0.0], ["W", 0.06, 1, 12, 2.56, 2.93, 16.9, 0.01], ["W", -0.05, 1, 15, 2.44, 3.13, 19.0, 0.09], ["W", 0.78, 1, 13, 2.54, 2.88, 15.7, 0.03], ["W", -0.74, 1, 13, 2.57, 2.91, 15.8, -0.02], ["W", -0.73, 1, 13, 2.58, 2.91, 15.9, -0.02], ["W", 0.84, 1, 12, 2.56, 2.86, 15.6, -0.07], ["W", -1.96, 1, 13, 2.66, 2.92, 16.3, -0.06], ["W", -2.17, 1, 11, 2.44, 2.82, 15.6, -0.24], ["W", 2.5, 1, 13, 2.63, 2.87, 15.6, -0.05], ["W", 1.31, 1, 16, 2.74, 3.12, 18.5, 0.17], ["W", 2.06, 1, 13, 2.56, 2.96, 16.6, -0.1], ["W", "bulk", null, 14, 2.74, 2.93, 15.9, 0.0]]}, "r²SCAN_other_forms": [{"repeat_in_coincidence_cells": 1, "boundary_energy_J_m2": 2.893, "excess_volume_A3_per_A2": 0.32}, {"repeat_in_coincidence_cells": 2, "boundary_energy_J_m2": 2.932, "excess_volume_A3_per_A2": 0.29}], "r²SCAN_structure": {"about": "The relaxed bicrystal, in Cartesian Å. One boundary lies at z = 13.14, and the other at about 0.", "cell": [[8.963, 0.0, 0.0], [2.241, 9.767, 0.0], [0.0, 0.0, 26.289]], "atoms": ["W 10.30 8.36 0.06", "W 7.63 8.36 0.06", "W 8.96 6.04 0.78", "W 4.48 5.99 0.84", "W 2.23 4.28 1.11", "W 6.73 4.25 1.12", "W 8.96 2.79 1.24", "W 4.49 2.78 1.25", "W 6.72 1.12 1.31", "W 2.24 1.25 1.47", "W 6.65 9.61 2.06", "W 2.31 9.61 2.06", "W 8.96 8.03 2.50", "W 4.48 8.00 2.54", "W 6.73 6.45 2.75", "W 2.23 6.45 2.76", "W 8.96 4.85 3.21", "W 4.48 4.83 3.24", "W 6.73 3.28 3.52", "W 2.24 3.29 3.52", "W 8.96 1.78 3.84", "W 4.48 1.78 3.84", "W 6.72 0.28 4.20", "W 2.24 0.27 4.24", "W 2.24 8.47 4.63", "W 6.73 8.47 4.62", "W 8.96 6.93 4.99", "W 4.48 6.93 5.00", "W 6.72 5.38 5.34", "W 2.24 5.38 5.35", "W 8.97 3.83 5.69", "W 4.48 3.83 5.70", "W 6.72 2.29 6.05", "W 2.24 2.29 6.07", "W 8.96 0.76 6.41", "W 4.48 0.76 6.41", "W 8.96 8.98 6.79", "W 4.48 8.98 6.80", "W 6.72 7.44 7.15", "W 2.24 7.44 7.16", "W 8.96 5.89 7.51", "W 4.48 5.90 7.53", "W 6.72 4.35 7.86", "W 2.24 4.34 7.89", "W 8.97 2.81 8.24", "W 4.48 2.81 8.24", "W 6.72 1.26 8.55", "W 2.24 1.27 8.61", "W 6.70 9.46 8.97", "W 2.26 9.46 8.97", "W 8.96 7.92 9.33", "W 4.48 7.96 9.38", "W 6.72 6.45 9.69", "W 2.25 6.45 9.70", "W 8.96 4.89 10.00", "W 4.48 4.89 10.01", "W 6.72 3.29 10.45", "W 2.24 3.27 10.54", "W 8.92 1.72 10.71", "W 4.52 1.72 10.71", "W 6.72 0.10 10.98", "W 2.24 0.15 11.18", "W 2.24 8.58 11.84", "W 6.73 8.59 11.85", "W 4.48 6.99 11.98", "W 8.96 6.99 11.99", "W 2.24 5.50 12.10", "W 6.73 5.52 12.11", "W 8.87 3.71 12.40", "W 4.57 3.71 12.41", "W 6.72 1.33 13.09", "W 0.90 1.41 13.20", "W 3.58 1.41 13.20", "W 2.24 3.73 13.92", "W 6.72 3.77 13.98", "W 8.97 5.49 14.26", "W 4.48 5.52 14.26", "W 2.25 6.98 14.38", "W 6.72 6.99 14.39", "W 4.48 8.65 14.46", "W 8.96 8.51 14.61", "W 4.55 0.15 15.21", "W 8.89 0.16 15.21", "W 2.24 1.74 15.64", "W 6.72 1.77 15.69", "W 4.47 3.31 15.90", "W 8.97 3.31 15.91", "W 2.24 4.91 16.35", "W 6.72 4.93 16.38", "W 4.48 6.48 16.66", "W 8.97 6.48 16.66", "W 2.24 7.98 16.98", "W 6.72 7.99 16.99", "W 4.48 9.49 17.35", "W 8.96 9.50 17.39", "W 4.48 1.30 17.77", "W 8.97 1.30 17.77", "W 2.24 2.84 18.13", "W 6.72 2.84 18.14", "W 4.48 4.38 18.49", "W 8.97 4.38 18.50", "W 2.24 5.93 18.84", "W 6.73 5.93 18.84", "W 4.48 7.47 19.20", "W 8.97 7.47 19.21", "W 2.24 9.01 19.55", "W 6.72 9.01 19.55", "W 2.24 0.79 19.93", "W 6.72 0.78 19.95", "W 4.49 2.33 20.30", "W 8.96 2.33 20.30", "W 2.24 3.88 20.66", "W 6.72 3.87 20.67", "W 4.48 5.42 21.01", "W 8.96 5.42 21.04", "W 2.24 6.96 21.38", "W 6.73 6.96 21.39", "W 4.48 8.50 21.69", "W 8.96 8.50 21.76", "W 4.50 0.31 22.12", "W 8.94 0.31 22.12", "W 2.24 1.84 22.47", "W 6.72 1.81 22.52", "W 4.49 3.32 22.84", "W 8.96 3.32 22.84", "W 2.24 4.88 23.15", "W 6.72 4.88 23.15", "W 4.48 6.48 23.59", "W 8.96 6.50 23.68", "W 2.28 8.05 23.85", "W 6.68 8.05 23.86", "W 4.48 9.67 24.12", "W 8.96 9.62 24.33", "W 8.97 1.19 24.99", "W 4.48 1.18 24.99", "W 6.72 2.78 25.13", "W 2.24 2.78 25.14", "W 8.97 4.27 25.25", "W 4.48 4.25 25.25", "W 2.33 6.06 25.55", "W 6.63 6.06 25.56", "W 4.48 8.44 26.23"]}, "run_times": ["search for the boundary's low forms, on the learned potential NEP89 (in LAMMPS) and the learned potential PET-MAD, 2 runs: 280 to 309 s each on 16 vCPUs (AMD EPYC).", "r²SCAN relaxation of the bulk, in our DFT code (1 atoms): 18 s on 16 vCPUs (AMD EPYC).", "r²SCAN relaxation of one form of the boundary, with single points of it and of the perfect crystal, in our DFT code, 2 runs (140 to 142 atoms): 464 to 485 s each on 32 vCPUs (AMD EPYC).", "r²SCAN relaxation of one form of the boundary, with single points of it and of the perfect crystal, in our DFT code, 3 runs (70 atoms): 237 to 538 s each on 16 vCPUs (AMD EPYC, Intel Xeon).", "r²SCAN single points of the bicrystal and the perfect crystal, in our DFT code, 2 runs (140 to 142 atoms): 1,624 to 2,536 s each on 32 vCPUs (Intel Xeon).", "search for the weakest cut, on the learned potential PET-MAD (142 atoms): 141 s on 16 vCPUs (AMD EPYC).", "r²SCAN relaxation and single point of the cleaved cell, in our DFT code, 2 runs (142 atoms): 4,144 to 4,894 s each on 32 vCPUs (AMD EPYC 9755).", "PBEsol relaxation of the bulk, in our DFT code (1 atoms): 13 s on 16 vCPUs (AMD EPYC).", "PBEsol single points of the bicrystal and the perfect crystal, in our DFT code (142 atoms): 858 s on 32 vCPUs (AMD EPYC).", "PBEsol single point of the cleaved cell, in our DFT code (142 atoms): 678 s on 32 vCPUs (AMD EPYC).", "RPBE relaxation of the bulk, in our DFT code (1 atoms): 14 s on 16 vCPUs (AMD EPYC).", "RPBE single points of the bicrystal and the perfect crystal, in our DFT code (142 atoms): 951 s on 32 vCPUs (AMD EPYC).", "RPBE single point of the cleaved cell, in our DFT code (142 atoms): 2,813 s on 32 vCPUs (Intel Xeon).", "r²SCAN single points of the bicrystal and the perfect crystal, in our DFT code (70 atoms): 1,485 s on 16 vCPUs (Intel Xeon 6975P-C).", "search for the perfect crystal's weakest flat cut, on the learned potential PET-MAD (39 atoms): 18 s on 8 vCPUs (AMD EPYC).", "r²SCAN relaxation and single point of the cleaved cell, in our DFT code (39 atoms): 662 s on 16 vCPUs (Intel Xeon)."]}